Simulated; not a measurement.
{"formula": "BaIn6", "space_group": "P4/nbm", "property": "vacancy", "of": {"defect": "In vacancy", "site": ["In", "4g", 0.25, 0.25, 0.1642], "charge": 0}, "method": {"name": "r²SCAN supercell, relaxed in a fixed cell", "program": "dft", "known_error": "In 25 pure metals the vacancy's energy was 0.3 eV from the measured one on average and up to 1.1 eV off; no alloy or metallic compound was checked, and of magnetic compounds only two oxides, whose O vacancies were 0.3 and 0.9 eV too high."}, "notes": ["It is in a supercell of 56 atoms that repeats every 13.2 Å.", "Its cell was run without spin, so no moment was looked for.", "In the compound the chemical potential of In is at most its element's, and wherever it is lower, the vacancy costs less by as much.", "An element's sites are numbered in the order in which the structure lists them."], "caution": "Some of these results are doubtful; see the notes after them.", "values": {"formation_energy_with_its_atom_put_in_its_element_eV": 0.71, "the_same_with_no_atom_moved_eV": 1.37, "element_as": "tetragonal In (space group I4/mmm)", "change_of_net_moment_muB": null}, "structure": {"origin_choice": 2, "cell": {"a": 6.86, "c": 8.886}, "sites": [["Ba", "2c", 0.75, 0.25, 0], ["In", "4g", 0.25, 0.25, 0.1642], ["In", "8m", 0.0528, 0.9472, 0.3501]], "relaxed_in": "r²SCAN", "starting_structure": "a calculated one from the Alexandria database"}, "ground_state": {"method": "r²SCAN", "program": "dft", "energy_above_hull_meV_per_atom": 36, "magnetic_order": "none"}, "notes_on_the_results": {"notes": ["Another defect let the crystal relax to a form that is 5 meV per atom lower, so the crystal may be unstable, though in a metal so small a gain may come from the sampling of k-points.", "Of the sites that DFT relaxed, the cheapest is In1.", "Relaxing moves the nearest atoms: 5 In by 0.28 to 0.41 Å inwards. The distances that shorten by 0.4 Å or more, to under 3.6 Å, are 4 In–In from 3.51 to 3.03 Å and 4 In–In from 3.83 to 3.28 Å.", "The vacancy is set against the supercell relaxed without it, which lies 0.05 eV under the undistorted crystal. A learned potential (PET-OMat) gave DFT its first guesses, and found no other low minimum by pushing the atoms around this vacancy. From the undistorted crystal, DFT reached the same energy. Also relaxed: In2 from the undistorted crystal, 0.04 eV higher (its largest move is In's 1.50 Å and its shortest new contact is In–In at 3.10 Å); In2 from its first guess, 0.09 eV higher (its largest move is In's 1.21 Å and its shortest new contact is In–In at 3.38 Å)."]}, "run_times": {"this_property": ["The learned potential PET-OMat, relaxations of a supercell with a vacancy (55 atoms, 2 defect positions): 1.7 min on 16 vCPUs (AMD EPYC).", "r²SCAN relaxation in a fixed cell, 5 runs (2×2×2 k-mesh): from 32 s (55 atoms, 8 steps) to 2.7 min (55 atoms, 15 steps) on 16 vCPUs, summing to 6.0 min.", "r²SCAN single point, 7 runs: from 17 s (14 atoms, 500 k-points) to 10 min (55 atoms, 5×5×5 k-mesh) on 16 vCPUs (Intel Xeon), summing to 24 min.", "r²SCAN single point (14 atoms, 32 k-points): 13 s on 4 vCPUs (Intel Xeon).", "Together these used 8.6 vCPU-hours.", "Its runs, timed or not, include those on the perfect crystal, but not any shared ones behind its element's energy."]}}